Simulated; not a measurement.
{"formula": "NpOF3", "space_group": "C2/m", "property": "refractive index and optical absorption", "method": {"name": "r²SCAN+rVV10 by independent particles, moved to HSE06's gap, without excitons, local fields, phonons or spin–orbit coupling", "program": "dft", "known_error": "We have no test on magnets, and in our tests on 54 other crystals with direct gaps over 1.2 eV, it missed the refractive index measured below the gap by 3% on average."}, "notes": ["Spin–orbit coupling, which is left out, splits a partly filled f shell, and may change the gap and this spectrum markedly.", "The onsets share the error of HSE06's gap. We have no test on such magnets, and in our tests on four magnetic dioxides of actinides HSE06 missed the measured gap by 0.3 eV on average.", "Coordinates of k are in the reciprocal axes of the conventional cell.", "The remaining notes are on the crystal's structure and ground state.", "A partly filled 5f shell has several states in r²SCAN, and a calculation can end in one that is up to 0.1 eV per atom above the lowest, with another gap and another ranking of the magnetic orders.", "The ground state's moments on neptunium are the spins alone, without the orbital moments that spin–orbit coupling brings. The real moments on neptunium, and their order, may be quite different, or they may vanish.", "r²SCAN puts the filled 5f levels of neptunium too high and the empty ones too low, so the real gap may be much wider than r²SCAN's, as it was by 1.5 to 2 eV in our tests of three dioxides.", "With spin–orbit coupling a gap in r²SCAN+rVV10 is usually too narrow, so it needn't be nearer the real one than the gap without.", "r²SCAN+rVV10 can choose the wrong magnetic order, or give one to a crystal that really has none."], "caution": "Some of these results are doubtful; see the notes after them.", "values": {"refractive_index_at_long_wavelengths": 1.73, "electronic_permittivity": 3.03, "refractive_index_at_589_nm": 1.76, "refractive_index_at_589_nm_by_polarisation": {"along c": 1.62, "along b": 1.68, "perpendicular to the bc plane": 1.98}, "birefringence_at_long_wavelengths": 0.337, "birefringence_at_589_nm": 0.361, "abbe_number": 36, "onset_of_direct_absorption_at_1_per_μm_eV": 3.8, "onset_above_band_gap_eV": 0.15, "onset_of_direct_absorption_at_10_per_μm_eV": 6.02, "direct_absorption_at_589_nm_per_μm": 0, "efficiency_of_an_ideal_solar_cell_0.5_μm_thick_by_direct_absorption_percent": 0.3}, "structure": {"cell": {"a": 8.67, "b": 7.241, "c": 6.33, "beta": 131.69}, "sites": [["Np", "4i", 0.2377, 0, 0.0719], ["O", "4i", 0.0413, 0, 0.231], ["F", "4i", 0.4488, 0, 0.64], ["F", "8j", 0.2322, 0.3, 0.1751]], "relaxed_in": "r²SCAN+rVV10", "starting_structure": "a calculated one from the Alexandria database"}, "ground_state": {"method": "r²SCAN+rVV10", "program": "dft", "energy_above_hull_meV_per_atom": 107, "magnetic_order": "ferromagnetic", "kind_of_order_is_decided_in_this_method": false}, "notes_on_the_results": {"notes": ["Every transition is moved up by 2.21 eV, which makes the least direct gap 3.68 eV, as in HSE06. The band gap in HSE06 is 3.66 eV, and without phonons nothing is absorbed between the two.", "The transition across r²SCAN+rVV10's least direct gap, at the zone-boundary point k = (0, 0, 0.5), is forbidden or nearly so: its Kane energy 2|p|²/m is under 0.01 eV. No transition at that point up to 3.0 eV higher has a mean Kane energy of 1 eV.", "Some polarisation reaches 1 per μm at 3.78 eV, and at 3.90 eV all of them do, a spread of 0.12 eV. The first polarisation lies along b and the last along c, 90° apart.", "Up to 11 eV, the mean ε₂, smoothed by 0.1 eV, has peaks of 0.69 at 4.2 eV, 1.9 at 6.6 eV, 3.1 at 7.7 eV and 2.7 at 10.2 eV.", "The mean indices, the absorption, its onsets and the efficiency are from n and k averaged over the three principal polarisations, whose permittivities are the eigenvalues of the complex tensor. The electronic permittivity is the mean of those eigenvalues in the static limit, and so needn't be the mean index squared.", "The shift exceeds the gap that it corrects, so the strength of the absorption near the edge is uncertain. Where that absorption is strong, the index is uncertain too, even at long wavelengths. In a magnet one shift for all transitions is crude, and those within an ion's own shell, which colour many such crystals, are missing. With Np, spin–orbit coupling could lower the edge by anything from almost nothing to about 1.2 eV, and no value from this spectrum is corrected for that. If p, d or f levels of Np form a band edge, spin–orbit coupling mixes them, which can brighten a weak or forbidden transition, though not one that parity forbids, and can shrink the spread between polarisations. r²SCAN+rVV10 misplaces the f levels of Np, so the transitions from or to them are unreliable.", "The remaining notes are on the crystal's structure and ground state.", "The crystal's strongest bonds, judged by their lengths, formed layers before its relaxation, and now form a three-dimensional network.", "The magnetic order is undecided, since the lowest states are too close to rank with confidence.", "The gap depends on the order: in r²SCAN+rVV10 and on the same k-points, another state, with opposed spins and no net moment, has a gap that is 0.32 eV wider."]}, "run_times": {"this_property": ["HSE06 single point with band energies, 2 runs (10 atoms, 60 k-points, bands at 6 k-points, spin-polarised): 92 s to 2.1 min each on 16 vCPUs.", "PBEsol+U single point, 2 runs (10 atoms, 16 k-points, spin-polarised): 13 to 17 s each on 4 vCPUs (Intel Xeon).", "PBEsol+U search for the lowest filling of the orbitals (10 atoms, 16 k-points, spin-polarised, light settings): 35 s on 4 vCPUs (Intel Xeon).", "r²SCAN+rVV10 single point with independent-particle optics, 2 runs (10 atoms, 294 k-points, spin-polarised): 54 s (1 k-point for the optics, 38 empty bands) and 3.7 min (56 empty bands, k·p interpolation between the k-points) on 16 vCPUs (Intel Xeon).", "Together these used 2.3 vCPU-hours."]}}